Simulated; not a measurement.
{"formula": "IrGa2", "space_group": "Pnma", "property": "electric field gradients and quadrupole couplings", "method": {"name": "r²SCAN", "program": "dft", "known_error": "These runs use's own PAW data, which differ from the ground state's."}, "notes": ["The gradients are for atoms at rest. Vzz is the tensor's principal value of largest size. A coupling is the size of eQVzz/h, for the isotope's tabulated quadrupole moment Q (Stone, IAEA, INDC(NDS)-0833, 2021). A site's number counts its element's sites in the structure's order.", "Spin–orbit coupling is left out, which can move the gradients at and beside Ir. In our tests it moved some heavy elements' by next to nothing, and Bi's in Bi₂Se₃ by over half."], "caution": "Some of these results are doubtful; see the notes after them.", "structure": {"cell": {"a": 5.732, "b": 3.785, "c": 8.303}, "sites": [["Ir", "4c", 0.2421, 0.25, 0.169], ["Ga", "4c", 0.3463, 0.25, 0.4671], ["Ga", "4c", 0.4429, 0.25, 0.8505]], "relaxed_in": "r²SCAN", "starting_structure": "a calculated one from the Open Quantum Materials Database"}, "values": {"sites": {"Ir": {"Vzz_1e21_V_per_m2": -17.1, "asymmetry": 0.09, "Vzz_axis": "along c (towards a neighbouring Ga)", "isotope": "191Ir", "quadrupole_coupling_size_MHz": 337, "highest_NQR_line_MHz": 169}, "Ga1": {"Vzz_1e21_V_per_m2": -7.3, "asymmetry": 0.64, "isotope": "69Ga", "quadrupole_coupling_size_MHz": 30.2, "highest_NQR_line_MHz": 16.1}, "Ga2": {"Vzz_1e21_V_per_m2": -5.68, "asymmetry": 0.5, "isotope": "69Ga", "quadrupole_coupling_size_MHz": 23.5, "highest_NQR_line_MHz": 12.2}}}, "ground_state": {"method": "r²SCAN", "program": "dft", "energy_above_hull_meV_per_atom": 22, "magnetic_order": "none"}, "notes_on_the_results": {"notes": ["Among the atoms of Ir, Vzz lies along 2 different directions.", "By Löwdin's projections in the DFT code, Ir's d orbitals hold 8.11 electrons, and dxy + dx²−y² − (dxz + dyz)/2 − dz² is +0.05, with z along the axis of Vzz. These counts move charge from anions to cations, so they compare only between sites with like neighbours, and to about 0.03 electron. A positive imbalance makes Vzz more positive, but uneven p orbitals, which aren't counted, often outweigh it.", "The gradient at Ir is less sure than the known error says.", "At Ga1 and Ga2, a coarser mesh of k-points may change the gradient by up to a quarter, or by 0.04 × 10²¹ V/m² where it is small.", "The remaining notes are on the crystal's structure and ground state.", "The crystal lies 22 meV per atom above another structure of this formula, a measured one (COD 1535434) in space group Cmcm."]}, "run_times": {"this_property": ["r²SCAN single point with electric field gradients (12 atoms, 1,080 k-points): 2.0 min on 4 vCPUs (Intel Xeon).", "r²SCAN single point with electric field gradients on a coarser k-mesh as a check (12 atoms, 490 k-points): 47 s on 4 vCPUs (Intel Xeon).", "r²SCAN single point (12 atoms, 490 k-points): 80 s on 4 vCPUs (Intel Xeon).", "Together these used 17 vCPU-minutes."]}}